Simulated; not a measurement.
{"formula": "Sr2P2S6", "space_group": "P2_1/c", "property": "point defect", "of": {"defect": "Br on S's site", "site": ["S", "4e", 0.3602, 0.5037, 0.2589]}, "method": {"name": "r²SCAN supercell at one k-point, searched from several starting structures in PBEsol, corrected for its size, and set against HSE06's band edges", "program": "VASP 6.6.1, with our DFT code for the band edges and the permittivity, and pydefect 0.10.1 for the correction", "known_error": "Twenty donors' levels were 0.15 eV from measured ones on average, but the seven deeper than 0.1 eV were 0.4 off and the worst 1.4; formation energies were 0.5 eV off for Schottky and Frenkel pairs, nearly all in halides, and a like calculation of neutral oxygen vacancies was 0.8 eV off."}, "notes": ["The remaining notes are on the crystal's structure and ground state.", "The gap in r²SCAN is typically 20 to 30% too narrow, by our tests."], "caution": "Some of these results are doubtful; see the notes after them.", "structure": {"cell": {"a": 6.717, "b": 7.632, "c": 11.436, "beta": 124.27}, "sites": [["Sr", "4e", 0.2092, 0.1132, 0.2493], ["P", "4e", 0.1285, 0.6071, 0.0655], ["S", "4e", 0.0894, 0.2025, 0.9415], ["S", "4e", 0.2794, 0.688, 0.9633], ["S", "4e", 0.3602, 0.5037, 0.2589]], "relaxed_in": "r²SCAN", "starting_structure": "a calculated one from the Materials Project"}, "values": {"host_band_gap_eV": 4.27, "stable_charges": [1, 0, -1], "transition_levels": [{"charges": "+1/0", "above_valence_band_eV": 2.13, "below_conduction_band_eV": 2.14}, {"charges": "0/-1", "above_valence_band_eV": 2.22, "below_conduction_band_eV": 2.05}], "formation_energy_with_fermi_level_at_valence_band_top_eV": {"+1": -0.59, "0": 1.54, "-1": 3.76}, "formation_energy_with_fermi_level_in_mid_gap_eV": 1.54, "growth_for_these_energies": {"favours_the_defect": "most", "chemical_potentials_from_elements_at_0_K_eV": {"Br": -1.08, "S": -0.51}, "in_equilibrium_with": ["Br₂ gas at 1000 K and 1 bar", "elemental P", "solid SrBr₂ from the Materials Project"]}, "unpaired_electrons": {"+1": 0, "0": 1, "-1": 0}, "capture_of_a_carrier": {"charge_before": 1, "captures": "electron", "zero_phonon_line_eV": 2.14, "relaxation_energy_eV": 1.18, "mean_phonon_energy_meV": 27, "huang_rhys_factor": 44.3, "classical_barrier_to_nonradiative_capture_eV": 0.2, "emission_peak_if_radiative_eV": 0.96, "emission_width_at_300_K_eV": 0.61}}, "ground_state": {"method": "r²SCAN", "program": "our DFT code", "energy_above_hull_meV_per_atom": 0, "magnetic_order": "none"}, "notes_on_the_results": {"notes": ["Charges from +1 to −1 were calculated, in a supercell of 60 atoms whose images lie 10.2 Å apart. There, at one mean-value k-point, away from Γ, VASP relaxed 13 defect structures with PBEsol, and then, with r²SCAN, the best at each charge that the defect held. A relaxation stops, often at its first step in the second functional, once it is predicted to gain under 4 meV more in the first or 8 meV in the second, and that gain is counted. One that runs out of steps may have up to 50 meV left. The size correction (after Kumagai and Oba) uses a static permittivity of 7.9 to 8.9 by axis. Of three sites it is on the one that is lowest at a charge of +1, by 0.03 and 0.04 eV in PBEsol. Its other charges were started only there, and on another site its levels may differ.", "Aligned by the mean electrostatic potential, HSE06's valence-band top lies 0.44 eV below r²SCAN's, and its conduction-band bottom 0.26 eV above r²SCAN's, whose gap is 3.57 eV with the supercell's settings. Unless it is said below, a deep level stays put while those edges move, so its depth changes by that edge's shift.", "At a charge of +1, it has 1 P at 2.31 Å, where S had 1 P at 2.02 Å. At a charge of 0, with one unpaired electron and 66% of the atoms' spin on one P and one Br, it has 1 P at 2.74 Å, 2 Sr at 3.06 to 3.12 Å and 1 S at 3.29 Å, where S had 1 P at 2.02 Å and 2 Sr at 3.06 to 3.13 Å, and lies 0.6 Å off the site. At a charge of −1, it has 3 Sr at 2.98 to 3.40 Å, 1 P at 3.06 Å and 4 S at 3.15 to 3.41 Å, where S had 1 P at 2.02 Å and 2 Sr at 3.06 to 3.13 Å, and lies 1.0 Å off the site.", "At a charge of +1 the defect can capture an electron from the conduction-band bottom, which frees 2.14 eV. The atoms then move, by 5.8 amu^½ Å in mass-weighted distance, and give 1.18 eV to phonons, so the emission peaks at 0.96 eV. Of that relaxation, 0.17 eV is the correction for the cell's size, mostly for the ions' polarisation beyond it. The motion and its forces are only those within the cell. By the forces that set off that motion, the phonons' mean energy is 27 meV, and so the Huang–Rhys factor is 44. That makes the band 0.42 eV wide at half its height in the cold, and 0.61 eV at 300 K. The two states' parabolas cross 0.20 eV up, which is the classical barrier to capture without light. Any error in HSE06's gap passes into these energies. Stiff modes rule the phonons' mean energy, so the Huang–Rhys factor is a lower bound. The electron is taken from its band's edge, though by this method it first traps itself in this crystal, by 0.61 eV, which would lower the zero-phonon line by as much. In our tests in GaN, this method's emission peaks were 0.15 to 0.9 eV too low.", "Br₂ is taken as no richer than at 1000 K and 1 bar, and all else is at 0 K. With the Fermi level less than 0.59 eV above the valence-band top, or less than 0.51 eV below the conduction-band bottom, its energy is below zero, so it would form until it had pushed the Fermi level back.", "The charge 0 is stable by only 0.04 eV, which is within this method's error, so it may not be stable at all. Only the nearest neighbours are listed, so longer bonds may be left out. HSE06 often makes so wide a gap too narrow, by a few tenths of an eV or, in the widest, by over 2 eV, so levels may lie further from one edge or both than is given, and one just inside the true gap may be missed. The edges' error also passes into the formation energies of charged states, and of those with a shallow or localised carrier."]}, "run_times": {"this_property": ["Our DFT code, r²SCAN single point (20 atoms, 24 k-points): 18 s on 4 vCPUs (Intel Xeon Platinum 8259CL).", "Our DFT code, HSE06 single point with band energies (20 atoms, 12 k-points, bands at 1 k-point): 78 s on 16 vCPUs (AMD EPYC).", "Our DFT code, r²SCAN single point with band energies (20 atoms, 36 k-points, bands at 4 k-points): 17 s on 4 vCPUs (AMD EPYC).", "Our DFT code, r²SCAN DFPT Γ-point phonons, permittivity and Born charges with their ground state (20 atoms, 24 k-points, further k-points of its own for the field's response): 48 s on 16 vCPUs (AMD EPYC).", "pydefect, finite-size charge corrections, 13 runs: 2 to 3 s each on 4 vCPUs (AMD EPYC), summing to 37 s.", "Its runs, timed or not, include those on the perfect crystal, and any on an element, but not those behind its hull of competing phases."]}}